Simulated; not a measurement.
{"formula": "K2Na3GaBr6", "space_group": "C2/m", "property": "electric field gradients and quadrupole couplings", "method": {"name": "r²SCAN+rVV10", "program": "dft", "known_error": "In our tests on 74 crystals, 83 quadrupole couplings of various elements lay typically 10% from the measured ones, and within 25% four times in five, though small ones can be far off."}, "notes": ["The gradients are for atoms at rest. Vzz is the tensor's principal value of largest size. A coupling is the size of eQVzz/h, for the isotope's tabulated quadrupole moment Q (Stone, IAEA, INDC(NDS)-0833, 2021). A site's number counts its element's sites in the structure's order.", "The remaining notes are on the crystal's structure and ground state.", "The gap of a halide in r²SCAN+rVV10 is typically 25 to 35% too narrow, by our tests."], "caution": "Some of these results are doubtful; see the notes after them.", "structure": {"cell": {"a": 19.117, "b": 4.332, "c": 8.788, "beta": 104.63}, "sites": [["K", "4i", 0.3348, 0, 0.1713], ["Na", "2a", 0, 0, 0], ["Na", "4i", 0.3335, 0, 0.6672], ["Ga", "2c", 0, 0, 0.5], ["Br", "4i", 0.1607, 0, 0.0967], ["Br", "4i", 0.1701, 0, 0.5643], ["Br", "4i", 0.4933, 0, 0.757]], "relaxed_in": "r²SCAN+rVV10", "starting_structure": "a calculated one from the Alexandria database"}, "values": {"sites": {"K": {"Vzz_1e21_V_per_m2": -0.72, "asymmetry": 0.18, "isotope": "39K", "quadrupole_coupling_size_MHz": 1.05, "highest_NQR_line_MHz": 0.527}, "Na1": {"Vzz_1e21_V_per_m2": -0.2, "asymmetry": 0.55, "isotope": "23Na", "quadrupole_coupling_size_MHz": 0.507, "highest_NQR_line_MHz": 0.266}, "Na2": {"Vzz_1e21_V_per_m2": 0.147, "asymmetry": 0.69, "isotope": "23Na", "quadrupole_coupling_size_MHz": 0.369, "highest_NQR_line_MHz": 0.198}, "Ga": {"Vzz_1e21_V_per_m2": -0.48, "asymmetry": 0.06, "isotope": "69Ga", "quadrupole_coupling_size_MHz": 1.98, "highest_NQR_line_MHz": 0.988}, "Br1": {"Vzz_1e21_V_per_m2": -0.52, "asymmetry": 0.83, "Vzz_axis": "at 75° to its shortest bond (to Na)", "isotope": "79Br", "quadrupole_coupling_size_MHz": 3.89, "highest_NQR_line_MHz": 2.15}, "Br2": {"Vzz_1e21_V_per_m2": 4.16, "asymmetry": 0.05, "Vzz_axis": "along its bonds to Ga and Na", "isotope": "79Br", "quadrupole_coupling_size_MHz": 31.1, "highest_NQR_line_MHz": 15.5}, "Br3": {"Vzz_1e21_V_per_m2": -4.41, "asymmetry": 0.32, "Vzz_axis": "along its bonds to K and Na", "isotope": "79Br", "quadrupole_coupling_size_MHz": 32.9, "highest_NQR_line_MHz": 16.7}}}, "ground_state": {"method": "r²SCAN+rVV10", "program": "dft", "energy_above_hull_meV_per_atom": 55, "magnetic_order": "none"}, "notes_on_the_results": {"notes": ["By Löwdin's projections, Br1's p orbital along the axis of Vzz holds 1.92 electrons, and the two across it 1.92 each on average; Br2's p orbital along the axis of Vzz holds 1.84 electrons, and the two across it 1.92 each on average; Br3's p orbital along the axis of Vzz holds 1.91 electrons, and the two across it 1.84 each on average. These counts move charge from anions to cations, so they compare only between sites with like neighbours, and to about 0.03 electron. In our tests an imbalance of under 0.2 electron followed the gradient poorly.", "Where the asymmetry is near 1, Vzz's sign and axis say little."]}, "run_times": {"this_property": ["r²SCAN+rVV10 single point with electric field gradients (12 atoms, 135 k-points): 9 s on 16 vCPUs (Intel Xeon).", "r²SCAN+rVV10 single point (12 atoms, 135 k-points): 12 s on 16 vCPUs (Intel Xeon).", "Together these used 5.6 vCPU-minutes."]}}